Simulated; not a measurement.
{"formula": "HfZrAg6", "space_group": "Pmm2", "property": "plasma frequency and Fermi velocity", "method": {"name": "r²SCAN", "program": "The DFT code and BoltzTraP2 26.3.1", "known_error": "In our tests on 28 metals, its plasma frequencies missed the measured ones by 13% in the median and were mostly too high, most of all in the magnets Fe and FeSn, at 1.7 and 2.6 times the measured."}, "notes": ["BoltzTraP2 interpolated the bands from 1600 irreducible k-points. The sums over the Fermi surface are at 300 K, without spin–orbit coupling. The plasma frequency is Drude's, unscreened. All electrons are taken to have one mean free path λ, which isn't calculated. Correlations that make electrons heavier are left out."], "values": {"plasma_frequency_eV": 3.84, "rms_fermi_velocity_1e5_m_per_s": 4.21, "resistivity_times_mean_free_path_1e-16_ohm_m2": 14.8, "lowest_plasma_frequency_eV": 3.28, "highest_plasma_frequency_eV": 4.73, "resistivity_times_mean_free_path_along_best_axis_1e-16_ohm_m2": 9.71, "resistivity_times_mean_free_path_along_worst_axis_1e-16_ohm_m2": 20.4}, "structure": {"cell": {"a": 4.831, "b": 6.045, "c": 4.957}, "sites": [["Hf", "1a", 0, 0, 0], ["Zr", "1d", 0.5, 0.5, 0.3141], ["Ag", "1b", 0, 0.5, 0.984], ["Ag", "1c", 0.5, 0, 0.3259], ["Ag", "2g", 0, 0.2508, 0.4932], ["Ag", "2h", 0.5, 0.2445, 0.821]], "relaxed_in": "r²SCAN", "starting_structure": "a calculated one from the Open Quantum Materials Database"}, "ground_state": {"method": "r²SCAN", "program": "dft", "energy_above_hull_meV_per_atom": 60, "magnetic_order": "none"}, "notes_on_the_results": {"notes": ["The plasma frequency is 4.73 eV along b, 3.34 along a and 3.28 along c, with a root mean square of 3.84. On their own k-mesh, these sums have 0.58 states per eV and atom at the Fermi level.", "The resistivity times λ is 9.71 × 10⁻¹⁶ Ω m² along b, 19.8 along a and 20.4 along c, with a harmonic mean of 14.8."]}, "run_times": {"this_property": ["r²SCAN single point with band energies (8 atoms, 300 k-points, bands at 96 k-points): 49 s on 4 vCPUs (Intel Xeon).", "r²SCAN single point with band energies, 7 runs (8 atoms, 300 k-points): from 13 s (bands at 320 k-points) to 70 s (bands at 800 k-points) on 16 vCPUs, summing to 3.9 min.", "BoltzTraP2, band interpolation and Boltzmann transport, 4 runs (8 atoms, 6 bands): from 4 s (240 irreducible k-points) to 12 s (1,600 irreducible k-points) on 4 vCPUs (Intel Xeon), summing to 26 s.", "Together these used 67 vCPU-minutes."]}}